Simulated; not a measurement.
{"formula": "Ba2SnS4", "space_group": "Ama2", "property": "dielectric response", "method": {"name": "r²SCAN perturbation theory for the field, and r²SCAN+rVV10 finite displacements for the vibrations, at 0 K", "program": "dft", "known_error": "In our tests against measurements, in r²SCAN, electronic permittivities of main-group and closed-shell compounds were typically 4% too high (65 crystals), and static ones under 20 were 4% off (85, mostly measured at room temperature)."}, "notes": ["The indices and the reflectance, at normal incidence, hold well below the gap and above the vibrations, and the polarisability is by Clausius and Mossotti's relation. A single permittivity is a mean over directions, and the single index and the reflectance follow from the mean electronic permittivity. The principal indices are listed lowest first, and the birefringence is their spread.", "Tensors have x along a and y in the plane of a and b, and a Born tensor is that of the atom at its site's listed position, with a row for each direction of the field. An element's sites are numbered in the structure's order.", "The listed frequencies are harmonic, at Γ and transverse, with each degenerate set given once. Stability away from Γ wasn't calculated.", "The static permittivity is for a cell that keeps its shape, so it leaves out any part from a piezoelectric strain.", "The values leave out spin–orbit coupling.", "The remaining notes are on the crystal's structure and ground state.", "The gap in r²SCAN+rVV10 is typically 20 to 30% too narrow, by our tests."], "caution": "The crystal's structure or ground state is in some doubt; see the notes after the results.", "values": {"static_permittivity": 10.5, "electronic_permittivity": 4.71, "ionic_permittivity": 5.77, "refractive_index": 2.17, "principal_refractive_indices": [2.125, 2.174, 2.211], "birefringence": 0.086, "reflectance_below_the_gap": 0.136, "electronic_polarisability_Å3_per_formula_unit": 27.7, "static_permittivity_tensor": [[10.4, 0, 0], [0, 10.9, 0], [0, 0, 10.2]], "electronic_permittivity_tensor": [[4.72, 0, 0], [0, 4.52, 0], [0, 0, 4.89]], "born_charges_e": [{"site": "Ba1", "mean": 2.62, "tensor": [[2.95, 0.43, 0], [0.29, 2.61, 0], [0, 0, 2.28]]}, {"site": "Ba2", "mean": 2.68, "tensor": [[2.34, 0, 0], [0, 2.37, 0.24], [0, -0.15, 3.32]]}, {"site": "Sn", "mean": 2.95, "tensor": [[2.89, 0, 0], [0, 2.84, -0.11], [0, -0.22, 3.12]]}, {"site": "S1", "mean": -2.21, "tensor": [[-2.04, 0, 0], [0, -2.25, 0.12], [0, 0.12, -2.35]]}, {"site": "S2", "mean": -2.04, "tensor": [[-1.64, 0, 0], [0, -2.33, 0.27], [0, 0.21, -2.14]]}, {"site": "S3", "mean": -2.0, "tensor": [[-2.26, -0.06, 0.14], [0.01, -1.63, -0.22], [0.09, -0.12, -2.12]]}], "infrared_active_frequencies_cm-1": [50, 57, 58, 63, 68, 74, 86, 88, 102, 116, 119, 126, 131, 151, 152, 158, 171, 174, 175, 183, 194, 228, 246, 248, 314, 315, 330, 337, 340, 350, 351], "permittivity_that_each_adds": [0.71, 0.01, 0.0, 0.22, 0.59, 0.02, 0.08, 0.48, 0.19, 0.34, 0.04, 0.0, 0.0, 0.24, 0.02, 0.04, 0.32, 0.46, 0.01, 0.62, 0.05, 0.45, 0.32, 0.11, 0.02, 0.09, 0.01, 0.04, 0.15, 0.03, 0.1], "other_optical_frequencies_cm-1": [42, 54, 82, 138, 148, 182, 235, 349], "highest_polar_longitudinal_frequency_cm-1": 367}, "structure": {"cell": {"a": 10.34, "b": 10.694, "c": 7.582}, "sites": [["Ba", "4a", 0, 0, 0], ["Ba", "4b", 0.25, 0.1885, 0.4589], ["Sn", "4b", 0.25, 0.2795, 0.9715], ["S", "4b", 0.25, 0.0791, 0.8226], ["S", "4b", 0.25, 0.4335, 0.7413], ["S", "8c", 0.0591, 0.2819, 0.1529]], "relaxed_in": "r²SCAN+rVV10", "starting_structure": "a calculated one from the Open Quantum Materials Database"}, "ground_state": {"method": "r²SCAN+rVV10", "program": "dft", "energy_above_hull_meV_per_atom": 13, "magnetic_order": "none"}, "notes_on_the_results": {"notes": ["Of the 5.77 that the ions add to the mean permittivity, 0.71 comes from the vibration at 50 cm⁻¹ (kinetic energy 76% Ba, 14% S and 10% Sn), 0.62 from that at 183 cm⁻¹ (83% S and 14% Sn) and 0.59 from that at 68 cm⁻¹ (68% Ba, 16% S and 16% Sn). The polar vibrations' mean frequency, weighted by what each adds and taken over inverse squares, is 92 cm⁻¹.", "The lowest optical vibration's kinetic energy is 90% Ba and 10% S, and the highest one's 81% S and 19% Sn.", "The remaining notes are on the crystal's structure and ground state.", "The crystal lies 13 meV per atom above another structure of this formula, one from the Materials Project in space group P2_1/c."]}, "run_times": {"this_property": ["r²SCAN+rVV10 finite-difference Γ-point phonons with their ground state (14 atoms, 48 k-points): 2.8 min on 16 vCPUs (Intel Xeon).", "r²SCAN DFPT permittivity and Born charges with their ground state (14 atoms, 48 k-points, further k-points of its own for the field's response): 28 s on 16 vCPUs (Intel Xeon).", "Together these used 52 vCPU-minutes."]}}